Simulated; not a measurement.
{"formula": "Zr3NiS", "space_group": "Pnma", "property": "Bader charges", "method": {"name": "r²SCAN, with Bader's analysis of the density", "program": "our DFT code", "known_error": "In our tests on over 100 crystals, our DFT code's and VASP's mean charges of an element differed by 0.01 e in the median, and by about 0.3 e at most, in perchlorates, where our DFT code's match a calculation with all the electrons."}, "notes": ["Sites are numbered by element in the order of the structure's list, and are given only where an element's atoms differ by 0.05 e or more.", "A Bader charge is not an oxidation state: in a salt it's usually smaller, and in an alloy it also counts how the atoms share the space.", "Our own script averages the atoms' charges, and gives any maximum of the density on a bond between two like atoms of a non-metal or metalloid to those atoms.", "Electrons between the atoms, as in an electride, count as an atom's unless the density has a maximum there."], "values": {"mean_charges_e": {"Zr": 1.16, "Ni": -1.85, "S": -1.65}, "charges_of_unlike_sites_e": {"Zr1": 1.1, "Zr2": 1.06, "Zr3": 1.34}, "mean_basin_volumes_Å3": {"Zr": 16.6, "Ni": 21.6, "S": 21.3}}, "structure": {"cell": {"a": 7.271, "b": 3.522, "c": 14.465}, "sites": [["Zr", "4c", 0.0045, 0.25, 0.0953], ["Zr", "4c", 0.1325, 0.25, 0.5674], ["Zr", "4c", 0.3279, 0.25, 0.7681], ["Ni", "4c", 0.3942, 0.25, 0.2045], ["S", "4c", 0.2524, 0.25, 0.9464]], "relaxed_in": "r²SCAN", "starting_structure": "a calculated one from the Alexandria database"}, "ground_state": {"method": "r²SCAN", "program": "our DFT code", "energy_above_hull_meV_per_atom": 82, "magnetic_order": "none"}, "run_times": {"this_property": ["Our DFT code, r²SCAN single point with Bader charges (20 atoms, 252 k-points): 42 s on 16 vCPUs (Intel Xeon)."]}}